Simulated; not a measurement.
{"series": "Core levels after a step on bare Ir(111): MF₆ dissociates at its bond to F", "what_changes": "the central atom M", "about": "These values are gathered from the members' own records, and the series may have further members that aren't given here. A pair of members is compared in the methods that have both. The methods disagree on it if two put it in opposite orders, each by more than any stated margin, and it's otherwise too close to tell if one is within that margin. Signs are counted likewise. A percentage is null where the mean size is within the margin. Agreement between methods doesn't show that they're right.", "quantities": [{"quantity": "F 1s binding energy from the Fermi level, in eV", "methods_and_checks": ["Plane-wave PAW DFT in VASP 6.6.1, as the difference of total energies with and without a core hole, corrected on a surface for the hole's periodic images. Each functional takes the same structure, which r²SCAN+rVV10 in our DFT code relaxed, mostly from a learned potential's proposal. Each element's binding energies are tied to one measured line, so the functionals' agreement on their size shows little, and it's their changes between members that test them. The runs have a frozen core, and on our test molecules r²SCAN's 2p shifts of Al, Si, P and S were on average 6 to 7% larger than all-electron PySCF's, by up to 0.6 eV, and some metals' were off by as large a share or more. A small shift whose initial- and final-state parts nearly cancel can be off by a larger one. A member with unlike atoms of an element gives the sort that its note names. Unless the quantity names an element, that atom can be of another element from one member to the next, as the one that binds comes first. Outside metals each face has its own zero, its vacuum level, so a change of binding energy between faces includes that of their potentials, and spectra wouldn't show it as it stands. Members can differ in their site and coverage, and their own records have the known errors."], "members": [{"member": "Mo", "note": "1s of F, bonded to Ir of the surface; its own record has a doubt; its sort is unchecked against measurements", "r²SCAN": 681.69, "RPBE": 681.83, "PBEsol": 681.91}, {"member": "W", "note": "1s of F, bonded to Ir of the surface; its sort is unchecked against measurements", "r²SCAN": 681.73, "RPBE": 681.87, "PBEsol": 681.94}], "agreement": {"margin": 0.1, "all methods": {"on_each_member's_sign": {"agree": 2, "disagree": 0}, "on_each_pair's_order": {"agree": 0, "disagree": 0, "too_close_to_tell": 1}}, "RPBE against r²SCAN": {"on_each_member's_sign": {"agree": 2, "disagree": 0}, "on_each_pair's_order": {"agree": 0, "disagree": 0, "too_close_to_tell": 1}, "mean_difference": 0.14, "mean_absolute_difference_as_percent_of_the_mean_size": 0.0, "mean_absolute_difference_in_changes_between_members_as_percent_of_their_mean_size": null}, "PBEsol against r²SCAN": {"on_each_member's_sign": {"agree": 2, "disagree": 0}, "on_each_pair's_order": {"agree": 0, "disagree": 0, "too_close_to_tell": 1}, "mean_difference": 0.215, "mean_absolute_difference_as_percent_of_the_mean_size": 0.0, "mean_absolute_difference_in_changes_between_members_as_percent_of_their_mean_size": null}}}, {"quantity": "shift from the substrate's own line, of a surface atom that the species has changed, in eV", "methods_and_checks": ["Plane-wave PAW DFT in VASP 6.6.1, as the difference of total energies with and without a core hole, corrected on a surface for the hole's periodic images. Each functional takes the same structure, which r²SCAN+rVV10 in our DFT code relaxed, mostly from a learned potential's proposal. Each element's binding energies are tied to one measured line, so the functionals' agreement on their size shows little, and it's their changes between members that test them. The runs have a frozen core, and on our test molecules r²SCAN's 2p shifts of Al, Si, P and S were on average 6 to 7% larger than all-electron PySCF's, by up to 0.6 eV, and some metals' were off by as large a share or more. A small shift whose initial- and final-state parts nearly cancel can be off by a larger one. A member with unlike atoms of an element gives the sort that its note names. Unless the quantity names an element, that atom can be of another element from one member to the next, as the one that binds comes first. Outside metals each face has its own zero, its vacuum level, so a change of binding energy between faces includes that of their potentials, and spectra wouldn't show it as it stands. Members can differ in their site and coverage, and their own records have the known errors."], "members": [{"member": "Mo", "note": "4f7/2 of surface Ir bonded to 9 Ir, and to F of the species; its own record has a doubt; its sort is unchecked against measurements", "r²SCAN": -0.11, "RPBE": -0.12, "PBEsol": -0.11}, {"member": "W", "note": "4f7/2 of surface Ir bonded to 9 Ir, and to F of the species; the mean of 2 at -0.25 and 1 at 0.14 in r²SCAN; its sort is unchecked against measurements", "r²SCAN": -0.12, "RPBE": -0.13, "PBEsol": -0.12}], "agreement": {"margin": 0.1, "all methods": {"on_each_member's_sign": {"agree": 2, "disagree": 0}, "on_each_pair's_order": {"agree": 0, "disagree": 0, "too_close_to_tell": 1}}, "RPBE against r²SCAN": {"on_each_member's_sign": {"agree": 2, "disagree": 0}, "on_each_pair's_order": {"agree": 0, "disagree": 0, "too_close_to_tell": 1}, "mean_difference": -0.01, "mean_absolute_difference_as_percent_of_the_mean_size": 8.7, "mean_absolute_difference_in_changes_between_members_as_percent_of_their_mean_size": null}, "PBEsol against r²SCAN": {"on_each_member's_sign": {"agree": 2, "disagree": 0}, "on_each_pair's_order": {"agree": 0, "disagree": 0, "too_close_to_tell": 1}, "mean_difference": 0.0, "mean_absolute_difference_as_percent_of_the_mean_size": 0.0, "mean_absolute_difference_in_changes_between_members_as_percent_of_their_mean_size": null}}}]}